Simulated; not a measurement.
{"material": "amorphous In₆₈Zn₂₀Sn₁₂ oxide", "family": "amorphous oxide semiconductors", "design": {"base": "In", "second": "Zn", "second_percent": 20, "third": "Sn", "third_percent": 12, "fourth": null, "fourth_percent": 0}, "nominal_atomic_percent": {"In": 27.64, "O": 59.35, "Sn": 4.88, "Zn": 8.13}, "method": "The learned potential PET-MAD-S 1.6 cooled 6 melts of about 101 atoms (starting temperature 2700 to 3300 K) at 67 to 650 K/ps, with its pressure corrected to DFT's, to 45% of their starting temperature, and then to 300 K in a few ps. r²SCAN+rVV10 then relaxed each glass's atoms and volume at 0 K. Springs kept the hot anions from pairing. So fast a quench leaves more disorder than a real glass has, and the composition may really crystallise or unmix. VASP then calculated the cells in r²SCAN+rVV10 at one k-point, without spin. A cell counts as relaxed if no force is over 0.15 eV/Å. A learned potential proposes how the ions follow a strain or a field, and directions in which it slides are pinned. That can leave one cell's modulus a fifth too high. The moduli are Voigt's averages, an upper bound. Neighbours are counted within 1.32 times the cation's usual distance to its three nearest anions, and their means are over the cations. The mean bond length averages each kind of bond's median. The formation energy is from the elements' crystals and molecules, whose runs had their own cutoff and k-meshes, with no correction. The electrons' responses are plain r²SCAN's. ε∞ is from our DFT code, by perturbation theory on a 3×3×3 mesh, with the cells as VASP had relaxed them. The ions' part of κ is VASP's, with Born charges from a finite field at one k-point. The spectrum is VASP's, of independent electrons on a 3×3×3 mesh, with the empty bands raised by HSE06's shift. Tauc's line is fitted where α is 30,000 to 200,000 per cm, and no gap is given where it ends well below the cells' lowest transitions. The index is at 633 nm, from our DFT code's ε∞, with that spectrum's dispersion.", "check_against_measurements": {"summary": "Against measurements on dense films and bulk glasses of oxides and oxynitrides, this method's mean error, and its root-mean-square error in a change, were: density 1% low and 5% (45 cases); Young's modulus 18% low and 21% (29 cases); index 1% high and 3% (34 cases); dielectric constant κ 3% low and 37% (76 cases); Tauc gap 13% low and 23% (31 cases, and 1 with no value). Over amorphous materials of all sorts, they were 1% high and 2% for 50 bond lengths, and 1% high and 13% for 53 coordination numbers. No formation energy or thermal conductivity was compared. Those cases had ε∞ from VASP's finite field at one k-point, so the index and κ with our DFT code's ε∞ haven't been compared with measurements.", "properties": {"density": {"bar": "met", "least_change_taken_as_resolved": "12%"}, "Young's modulus": {"bar": "missed, with an error in a change of 21% (23% among films), against a bar of 11% and 64% for predicting no change", "least_change_taken_as_resolved": "26%"}, "refractive index": {"bar": "missed, with an error in a change of 4.1% among films, against a bar of 3.5% and 19% for predicting no change", "least_change_taken_as_resolved": "7%"}, "dielectric constant κ": {"bar": "missed, with an error in a change of 37% (45% among films), against a bar of 15% and 90% for predicting no change", "least_change_taken_as_resolved": "57%"}, "mean bond length": {"bar": "missed, with an error in a change of 2.7% among films, against a bar of 2% and 22% for predicting no change", "least_change_taken_as_resolved": "4%"}, "mean coordination number": {"bar": "missed, with an error in a change of 13% (15% among films), against a bar of 10% and 69% for predicting no change", "least_change_taken_as_resolved": "17%"}}}, "density_g_per_cm3": {"mean": 6.684, "standard_error": 0.044, "cells": 6}, "youngs_modulus_gpa": {"mean": 106.754, "standard_error": 2.925, "cells": 6}, "refractive_index": {"mean": 2.204, "standard_error": 0.009, "cells": 4}, "static_dielectric_constant": {"mean": 16.465, "standard_error": 0.381, "cells": 4}, "mean_coordination": {"mean": 5.409, "standard_error": 0.042, "cells": 6}, "mean_bond_length_angstrom": {"mean": 2.123, "standard_error": 0.002, "cells": 6}, "formation_energy_ev_per_atom": {"mean": -1.736, "standard_error": 0.007, "cells": 6}, "reuss_lower_bound_on_youngs_modulus_gpa": 97.195, "neighbours": {"In": {"O": {"number": 5.625, "median_distance_angstrom": 2.161}}, "O": {"In": {"number": 2.618, "median_distance_angstrom": 2.161}, "Sn": {"number": 0.485, "median_distance_angstrom": 2.061}, "Zn": {"number": 0.598, "median_distance_angstrom": 2.008}}, "Sn": {"O": {"number": 5.833, "median_distance_angstrom": 2.061}}, "Zn": {"O": {"number": 4.408, "median_distance_angstrom": 2.008}}}, "notes_on_the_results": {"remarks": ["2 of the 6 melts showed Bragg peaks at first, and ended amorphous only when cooled again, faster.", "HSE06's highest filled and lowest empty levels at Γ, which may be a defect's, lie 2.09, 2.09, 2.16, 1.98 eV apart in the cells. It puts the six levels on each side of the gap 1.12 eV further apart, on average, than r²SCAN does.", "No Tauc gap is given, since the fitted line ends below the cells' lowest transitions.", "The cells' own indices are 2.198, 2.197, 2.189, 2.230, and those cells' mean density is 6.690 g/cm³."]}, "run_times": ["r²SCAN response to a field in our DFT code, 4 runs (101 to 103 atoms): 29 to 32 s each on one H100."]}